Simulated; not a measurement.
{"step": "Si–Si + HCl → Si–Cl + H–Si", "site": "one of the stack's own Si–Si bonds", "place": "1.6 Å into the Si₀.₇₅Ge₀.₂₅ from interface 1, strained Si₀.₇₅Ge₀.₂₅(001) under SiO₂", "stack": "SiO₂ on strained Si₀.₇₅Ge₀.₂₅(001)", "series": ["the reactions of one bond (at Si89–Si104, one of the stack's own Si–Si bonds) in a stack of SiO₂ on strained Si₀.₇₅Ge₀.₂₅(001), by the reagent"], "model": "The clean cell has 208 atoms and is 10.9 × 10.9 Å in the plane. It repeats 18 Å of Si₀.₇₅Ge₀.₂₅ and 12 Å of amorphous SiO₂, with no vacuum. In the plane the Si₀.₇₅Ge₀.₂₅ has r²SCAN's lattice constant of Si (a = 5.444 Å). The alloy is ordered, but its atoms that bond to the film's anions are all Si, and so are those that bear H. Its band edges are those of a 16-atom cell of another order, which in r²SCAN lay within 0.06 eV (about 10% of the gap) of the mean of six random 64-atom ones. The film is one small, fully bonded network of about 2.2 g/cm³, which stands in for the glass. The channel's atoms with one, two and three bonds to O number 2, 5 and 2 at interface 1, and 2, 5 and 0 at interface 2. The cell has the bonds of a model of SiO₂ on Si(001). That is one of 48 networks that were annealed by switching bonds under a model of springs, with six H atoms on chosen sorts of site. The learned potential PET-MAD relaxed the lowest, and r²SCAN chose among eight for a low energy, a clean gap, a small field in the channel and a usual density. The cell was aged until 47 anneals and pushes with PET-MAD proposed nothing that r²SCAN put 0.01 eV lower. r²SCAN then relaxed its atoms and its period. A real interface has many local structures, and this is only one. The disorder of so small a cell leaves a built-in field of about 0.5 V/nm in the film, in HSE06, which shifts its levels with depth. The alloy's order has two planes of pure Si and two of half Ge in turn, which a trend with depth will follow. The three planes beside interface 2 have no Ge.", "method": "Plane-wave PAW DFT in our DFT code, with waves that fade out about a cutoff of 510 eV and end at 561, the one k-point (¼, ¼, ¼) and 0.01 eV of Gaussian smearing. A model of springs sketched routes for this step, with its possible partners and the sides from which they meet. PET-MAD and another learned potential followed those, and proposed 3 routes. The meta-GGA r²SCAN took a single point at each one's top, and relaxed the ends of each, with all atoms free in a fixed lattice. It ran a climbing-image nudged elastic band of five inner images on 1 of them. The screened hybrid HSE06 then relaxed that route's ends and band again. The values in the double range-separated hybrid HISS are single points on HSE06's structures. The values in r²SCAN+rVV10 and the GGA RPBE are single points on r²SCAN's structures. The periodic images of each stage's fitted dipole are removed by this study's own model of layered dielectrics. Every functional's start, top and end were solved with a search for lower electronic states. This is one step at one site of one model, and another mechanism can be lower. The energies have no vibrations, tunnelling or temperature.", "known_errors": "Against 10 measured activation energies of H₂'s reaction with dangling bonds and of the H's loss, with zero-point terms, HSE06 was 0.35 eV off on average (16% of their size). That missed our marks, but beat predicting no change between like cases. The others' mean misses were: HISS 0.36 eV (17%), r²SCAN 0.39 eV (18%). At the Si and Ge of a channel, its barriers counted from H₂ in the gas were on average 0.33 eV too low (21%), and its energies to free an H atom 0.48 eV too high (18%). Some of the measured barriers count from H₂ dissolved in the oxide, which could move that first error by 0.1 eV (6%) either way. Those are all in Si, SiGe, SiC or SiO₂, and no other material's, passivant's or step's energy was checked. In 162 cases drawn at random, a wider search from another seed found a top over 0.1 eV lower in r²SCAN for 11, by up to 1.05 eV (65% of its barrier). In 124 cases, VASP's r²SCAN barrier on the same structures differed by 0.01 eV on average (0.9%).", "notes": ["In HSE06 the path passes a well of at least 0.32 eV, so it is more than one step, and only one of its tops was climbed.", "In r²SCAN the path passes a well of at least 0.42 eV, so it is more than one step, and only one of its tops was climbed."], "conventions": "The reaction energy is the end's less the start's. Each is this route's own local minimum, with the reactants or the products side by side, and their lowest form can lie well under it. Atoms keep their numbers in the clean stack, but for added ones and the site's own H, which follow those, and z runs across the layers. Each near atom is given in one periodic image, so a bond may cross the cell's edge. An IAO charge is an atom's charge in our DFT code's intrinsic atomic orbitals.", "bonds_in_HSE06": {"broken": ["Si89–Si104", "Cl209–H210"], "formed": ["Si89–H210", "Si104–Cl209"]}, "barrier_eV": {"HSE06": 1.49, "HISS": 1.65, "r²SCAN": 1.38, "r²SCAN+rVV10": 1.37, "RPBE": 1.37}, "reverse_barrier_eV": {"HSE06": 1.0, "HISS": 1.17, "r²SCAN": 0.91, "r²SCAN+rVV10": 0.9, "RPBE": 0.78}, "reaction_energy_eV": {"HSE06": 0.49, "HISS": 0.48, "r²SCAN": 0.47, "r²SCAN+rVV10": 0.47, "RPBE": 0.59}, "eV over the neutral site alone and HCl in the gas": {"start": {"HSE06": 0.77, "HISS": 0.68, "r²SCAN": 0.52, "r²SCAN+rVV10": 0.23, "RPBE": 1.3}, "top": {"HSE06": 2.26, "HISS": 2.34, "r²SCAN": 1.9, "r²SCAN+rVV10": 1.6, "RPBE": 2.67}, "end": {"HSE06": 1.26, "HISS": 1.17, "r²SCAN": 0.99, "r²SCAN+rVV10": 0.7, "RPBE": 1.89}}, "agreement_of_the_functionals": {"spread_of_the_barrier": "0.28 eV, or 19% of HSE06's barrier", "all_give_the_reaction_energy_one_sign": true}, "paths": {"HSE06": {"distance_along_it_angstrom": [0.0, 1.66, 3.47, 5.11, 6.37, 7.23, 9.15], "uncorrected_energy_eV": [0.0, 0.13, 0.61, 1.5, 0.96, 1.28, 0.49], "lengths_angstrom": {"Si89–Si104": [2.33, 2.33, 2.35, 2.56, 3.01, 3.08, 3.22], "Si89–H210": [5.5, 3.98, 2.7, 1.78, 1.6, 1.59, 1.49], "Si104–Cl209": [4.93, 4.7, 3.92, 3.26, 3.95, 3.38, 2.09], "Cl209–H210": [1.29, 1.28, 1.29, 1.77, 3.15, 2.66, 2.61]}}, "r²SCAN": {"distance_along_it_angstrom": [0.0, 1.69, 3.47, 4.98, 6.24, 7.71, 8.95], "uncorrected_energy_eV": [0.0, 0.13, 0.65, 1.39, 0.85, 1.27, 0.47], "lengths_angstrom": {"Si89–Si104": [2.33, 2.33, 2.35, 2.55, 3.03, 3.11, 3.23], "Si89–H210": [5.44, 3.9, 2.72, 1.79, 1.6, 1.52, 1.49], "Si104–Cl209": [4.87, 4.68, 3.91, 3.28, 3.92, 2.73, 2.1], "Cl209–H210": [1.29, 1.29, 1.29, 1.79, 3.13, 2.5, 2.61]}}}, "hydrogen's_vibrations_in_r²SCAN": {"moving_atoms_with_all_others_held": ["H210"], "harmonic_modes_per_cm": {"start": [351, 484, 2739], "top": ["439i", 768, 1376], "end": [677, 907, 2081]}, "zero_point_energy_to_add_eV": {"barrier": {"H": -0.089, "D": -0.063}, "reverse_barrier": {"H": -0.094, "D": -0.067}, "reaction_energy": {"H": 0.006, "D": 0.004}}}, "rates": {"about": "Estimates as (kT/h) exp(−barrier/kT), with any zero-point term above, and with no entropy or tunnelling. They are for atoms that already lie as at that end, so the supply of a reactant isn't in them. A barrier under 0.15 eV has none, nor has a path with no top between its ends, or an end that is held or that lies over a dip. The isotope ratio is from the harmonic partition functions of the modes above. An error of 0.1 eV is a factor of 18 at 125 °C, and of 6 at 400 °C.", "forward at 125 °C": {"log10_per_second": {"HSE06": -4.8, "HISS": -6.8, "r²SCAN": -3.4, "r²SCAN+rVV10": -3.3, "RPBE": -3.3}, "spread_in_decades": 3.5, "rate_over_that_with_D_for_every_moving_H": 2.7}, "forward at 400 °C": {"log10_per_second": {"HSE06": 2.7, "HISS": 1.5, "r²SCAN": 3.5, "r²SCAN+rVV10": 3.6, "RPBE": 3.6}, "spread_in_decades": 2.1, "rate_over_that_with_D_for_every_moving_H": 2.0}, "reverse at 125 °C": {"log10_per_second": {"HSE06": 1.5, "HISS": -0.7, "r²SCAN": 2.6, "r²SCAN+rVV10": 2.7, "RPBE": 4.2}, "spread_in_decades": 4.9, "rate_over_that_with_D_for_every_moving_H": 2.4}, "reverse at 400 °C": {"log10_per_second": {"HSE06": 6.4, "HISS": 5.1, "r²SCAN": 7.0, "r²SCAN+rVV10": 7.1, "RPBE": 8.0}, "spread_in_decades": 2.9, "rate_over_that_with_D_for_every_moving_H": 1.8}}, "electrons_in_HSE06": {"gap of Si₀.₇₅Ge₀.₂₅, eV": 0.91, "start": {"iao_charges": {"Cl209": -0.16, "H210": 0.24, "Si89": 0.47, "Si104": 1.03}}, "top": {"iao_charges": {"Cl209": -0.44, "H210": 0.04, "Si89": 0.62, "Si104": 1.12}}, "end": {"iao_charges": {"Cl209": -0.26, "H210": -0.17, "Si89": 0.69, "Si104": 1.23}}}, "ends_in_HSE06": {"start": [{"atom": "Cl209", "bonds_angstrom": {"H210": 1.29}}, {"atom": "H210", "bonds_angstrom": {"Cl209": 1.29}}, {"atom": "Si89", "bonds_angstrom": {"O107": 1.635, "Si83": 2.314, "Si104": 2.326, "Si86": 2.337}, "bond_angles_degrees": [103.2, 104.3, 106.1, 111.0, 111.6, 119.7]}, {"atom": "Si104", "bonds_angstrom": {"O196": 1.637, "O144": 1.65, "Si96": 2.301, "Si89": 2.326}, "bond_angles_degrees": [105.3, 106.5, 106.7, 107.9, 111.4, 119.1]}], "end": [{"atom": "Cl209", "bonds_angstrom": {"Si104": 2.092}}, {"atom": "H210", "bonds_angstrom": {"Si89": 1.494}}, {"atom": "Si89", "bonds_angstrom": {"H210": 1.494, "O107": 1.616, "Si86": 2.261, "Si83": 2.296}, "bond_angles_degrees": [94.7, 102.5, 106.2, 111.4, 115.5, 126.0]}, {"atom": "Si104", "bonds_angstrom": {"O144": 1.644, "O196": 1.649, "Cl209": 2.092, "Si96": 2.314}, "bond_angles_degrees": [91.1, 103.2, 109.2, 112.9, 114.7, 123.4]}]}, "near_atoms_in_HSE06_angstrom": {"start": {"H210": [2.81, 0.78, 3.06], "Si104": [-1.68, -0.24, -0.1], "Cl209": [2.4, -0.38, 2.66], "Si89": [-0.18, 0.77, -1.56], "O107": [0.84, 1.77, -0.76], "O196": [-1.11, -1.04, 1.21], "O144": [-2.7, 0.93, 0.47], "O197": [0.08, 2.22, 1.7], "Si97": [0.59, 2.93, 0.34], "Si83": [1.26, -0.54, -2.81], "Si131": [-0.49, -2.3, 2.02], "O190": [0.89, -2.78, 1.32], "Si92": [2.65, -1.82, -1.43], "Si96": [-2.81, -1.79, -1.37], "H106": [2.99, 0.74, 0.33], "Si99": [1.62, -3.39, 0.0], "Si100": [3.88, -0.34, -0.13], "Si86": [-1.44, 2.2, -2.91], "O192": [0.31, 0.94, 3.97], "O204": [-0.16, -1.77, 3.5], "Si101": [-3.76, 2.08, -0.03], "Si88": [-1.41, -3.18, -2.66], "Ge103": [-4.14, -2.8, 0.36], "Si87": [-4.14, -0.47, -2.78], "Si78": [-2.8, 0.84, -4.19], "O174": [-5.13, -0.07, 2.35], "O200": [4.7, -2.44, 2.65], "O183": [2.93, -2.72, 4.58], "O172": [4.35, 1.69, 3.89], "O206": [4.82, -0.77, 4.69], "Si135": [5.42, 0.47, 3.84]}, "top, those over 0.1 Å from the start": {"H210": [0.0, 0.0, 0.0], "Si104": [-1.73, -0.35, 0.05], "Cl209": [1.36, -0.27, 1.1], "O107": [0.74, 1.98, -0.9], "O196": [-1.38, -1.28, 1.32], "O197": [-0.02, 2.32, 1.64], "Si97": [0.56, 3.04, 0.32], "Si131": [-0.51, -2.44, 2.09], "O190": [0.76, -3.06, 1.33], "Si92": [2.68, -1.77, -1.32], "H106": [3.4, 1.07, 0.47], "Si100": [3.89, -0.24, -0.03], "O192": [0.41, 0.86, 3.81], "O204": [-0.07, -1.84, 3.52], "O200": [4.58, -2.41, 2.64], "O183": [2.82, -2.71, 4.56], "O206": [4.7, -0.77, 4.67]}, "end, those over 0.1 Å from the start": {"H210": [-1.28, 0.2, -1.45], "Si104": [-1.71, -0.53, 0.38], "Cl209": [0.36, -0.29, 0.52], "Si89": [-0.15, 1.01, -1.99], "O107": [0.56, 2.0, -0.93], "O196": [-1.72, -1.52, 1.7], "O144": [-2.57, 0.85, 0.6], "O197": [0.05, 2.36, 1.68], "Si97": [0.5, 3.05, 0.3], "Si83": [1.35, -0.48, -2.87], "Si131": [-0.6, -2.6, 2.25], "O190": [0.69, -3.01, 1.36], "Si96": [-2.74, -1.81, -1.25], "H106": [3.04, 0.6, 0.7], "Si100": [3.88, -0.4, -0.02], "Si86": [-1.48, 2.41, -3.16], "O192": [0.42, 0.73, 3.72], "O204": [-0.04, -1.96, 3.62], "Si101": [-3.66, 1.98, 0.03], "Ge103": [-4.08, -2.93, 0.42], "Si87": [-4.08, -0.45, -2.69], "O174": [-5.13, -0.21, 2.39], "O200": [4.57, -2.52, 2.65], "O183": [2.79, -2.8, 4.55], "O172": [4.38, 1.58, 3.94], "O206": [4.69, -0.87, 4.68], "Si135": [5.41, 0.34, 3.88]}}, "run_times": ["r²SCAN relaxation in our DFT code (208 atoms): 37 s on 16 vCPUs (AMD EPYC).", "r²SCAN single point with a search for lower states in our DFT code, 4 runs (208 to 210 atoms): 97 to 222 s each on 16 vCPUs (AMD EPYC, Intel Xeon).", "sketches of the reaction's routes from a model of springs: 5 s on 2 vCPUs (AMD EPYC).", "searches for saddles and their ends with a learned potential, and not DFT (210 atoms): 36 s on one shared H100.", "r²SCAN single point in our DFT code, 3 runs (210 atoms): 26 to 71 s each on 16 vCPUs (AMD EPYC, AMD EPYC 9755).", "r²SCAN relaxation of a reaction's end in our DFT code, 6 runs (210 atoms): 60 to 121 s each on 16 vCPUs (AMD EPYC, Intel Xeon).", "search of the reaction's routes with the learned potential PET-MAD (210 atoms): 1,167 s on 16 vCPUs (AMD EPYC).", "r²SCAN elastic band in our DFT code (210 atoms): 935 s on 16 vCPUs (Intel Xeon).", "HSE06 relaxation in our DFT code (208 atoms): 221 s on 16 vCPUs (AMD EPYC).", "HSE06 single point with a search for lower states in our DFT code (208 atoms): 34 s on one H100.", "HSE06 relaxation of a reaction's end in our DFT code, 2 runs (210 atoms): 179 to 213 s each on 16 vCPUs (AMD EPYC).", "HSE06 elastic band in our DFT code (210 atoms): 2,973 s on 32 vCPUs (AMD EPYC 9755).", "HSE06 single point with a search for lower states in our DFT code, 3 runs (210 atoms): 558 to 782 s each on 32 vCPUs (AMD EPYC, Intel Xeon).", "HISS single point with a search for lower states in our DFT code, 3 runs (210 atoms): 414 to 540 s each on 32 vCPUs (AMD EPYC, Intel Xeon).", "HISS single point with a search for lower states in our DFT code (208 atoms): 58 s on one H200.", "RPBE single point with a search for lower states in our DFT code, 4 runs (208 to 210 atoms): 51 to 159 s each on 16 vCPUs (AMD EPYC, Intel Xeon, Intel Xeon Platinum 8488C).", "r²SCAN+rVV10 single point with a search for lower states in our DFT code, 4 runs (208 to 210 atoms): 71 to 170 s each on 16 vCPUs (AMD EPYC, Intel Xeon, Intel Xeon 6975P-C).", "r²SCAN displacements of hydrogen in our DFT code, 3 runs (210 atoms): 131 to 250 s each on 16 vCPUs (AMD EPYC, Intel Xeon)."]}